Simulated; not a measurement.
{"formula": "YSiF7", "space_group": "P2_1", "property": "quasiparticle band gap", "method": {"name": "G₀W₀ from r²SCAN, without phonons or spin–orbit coupling, but for the values that name the coupling", "program": "dft", "known_error": "In our tests on 11 crystals to which it gave over 7 eV, G₀W₀ from r²SCAN missed the measured band gap by 0.45 eV on average and by up to 0.9, and was too wide in all five oxides and too narrow in three of four fluorides."}, "notes": ["For the gap with spin–orbit coupling, each band edge is moved as the coupling moves it in r²SCAN.", "Excitons absorb light below this gap: in our calculations on halides by 0.1 eV in a network with a narrow gap, as in PbI₂, and by 0.5 to 2.3 eV where the gap is wide or the complexes are separate, as in NaCl, LiF and Cs₂TiBr₆.", "The DFT code gives the quasiparticle levels, and our own scripts extrapolate them in plane waves and k-points and interpolate them onto a denser mesh of k-points.", "Coordinates of k are in the reciprocal axes of the conventional cell."], "caution": "Some of these results are doubtful; see the notes after them.", "structure": {"cell": {"a": 5.729, "b": 5.166, "c": 7.67, "beta": 101.69}, "sites": [["Y", "2a", 0.1661, 0, 0.1877], ["Si", "2a", 0.3053, 0.0175, 0.7191], ["F", "2a", 0.0842, 0.7999, 0.7123], ["F", "2a", 0.105, 0.263, 0.7017], ["F", "2a", 0.0969, 0.6333, 0.0365], ["F", "2a", 0.2646, 0.0054, 0.4958], ["F", "2a", 0.3514, 0.0349, 0.9439], ["F", "2a", 0.485, 0.281, 0.2628], ["F", "2a", 0.48, 0.7413, 0.2801]], "relaxed_in": "r²SCAN", "starting_structure": "a guess, made by putting other elements into another crystal's structure, and relaxing or resizing it with learned potentials"}, "values": {"band_gap_eV": 12.82, "gap_type": "indirect, but nearly direct", "valence_top_at": "zone-boundary point k = (0.5, 0, −0.5)", "conduction_bottom_at": "Γ", "least_direct_gap_eV": 12.88, "least_direct_gap_at": "Γ", "numerical_error_eV": 0.13, "quasiparticle_weight_at_valence_top": 0.81, "quasiparticle_weight_at_conduction_bottom": 0.88, "gap_between_the_same_states_in_r²SCAN_eV": 8.68, "gap_between_the_same_states_with_bare_exchange_eV": 21.4, "band_gap_with_spin_orbit_eV": 12.81, "least_direct_gap_with_spin_orbit_eV": 12.87}, "ground_state": {"method": "r²SCAN", "program": "dft", "energy_above_hull_meV_per_atom": 10, "band_gap_eV": 8.58, "magnetic_order": "none"}, "notes_on_the_results": {"notes": ["Those differ slightly, which adds to the error of any difference between the runs, and can by itself fail a check.", "Other k-points, in another valley or along a flat band, lie so near an edge in energy that whether the gap is direct is too close to tell. Taken at face value, the valence band is 0.01 eV lower at the zone-boundary point k = (0.5, 0, 0) than at the zone-boundary point k = (0.5, 0, −0.5).", "In r²SCAN the valence-band top is at Γ, where G₀W₀'s band is too near its own top to tell which is higher.", "In r²SCAN the conduction-band bottom is at the zone-boundary point k = (0, 0, 0.5), where G₀W₀'s band is too near its own bottom to tell which is lower.", "In r²SCAN, G₀W₀'s two edge states lie 0.11 eV farther apart than r²SCAN's own band edges.", "On 32 k-points, with the screening and the empty bands cut off at 100 eV, G₀W₀'s gap is an unconverged 12.31 eV. Extrapolating the mesh, from 16 and 32 points, changes that by −0.01 eV. Extrapolating the basis, by runs with harder PAW files and cutoffs of up to 260 eV on a coarser mesh, and by a remainder that is fitted to higher cutoffs in small cells, changes it by +0.52 eV. The numerical error is about ±0.13 eV, mostly from the basis.", "Leaving out phonons usually makes so wide a gap wider than the real one, but G₀W₀ itself can fall short here, and the two errors then partly cancel: against measured gaps with the phonons' narrowing removed, G₀W₀ from r²SCAN was 0.3 eV too narrow in MgO and 0.9 in LiF.", "Spin–orbit coupling changes r²SCAN's gap by under 0.02 eV.", "The remaining notes are on the crystal's structure and ground state.", "The crystal lies 10 meV per atom above another structure of this formula, one built by analogy with a form of YPtF₇, in space group P2_1/c."]}, "run_times": {"this_property": ["G₀W₀@r²SCAN quasiparticle energies with their ground state, 2 runs (18 atoms, 569 bands, 100 eV screening cutoff): 12 s (2 k-points) and 2.7 min (16 k-points) on 4 vCPUs (Intel Xeon).", "G₀W₀@r²SCAN quasiparticle energies with their ground state (18 atoms, 32 k-points, 569 bands, 100 eV screening cutoff): 2.4 min on 16 vCPUs (Intel Xeon).", "G₀W₀@r²SCAN quasiparticle energies with their ground state, 2 runs (18 atoms, 2 k-points): 2.5 min (607 bands, 105 eV screening cutoff) and 5.5 min (1,134 bands, 165 eV screening cutoff) on 4 vCPUs (Intel Xeon).", "G₀W₀@r²SCAN quasiparticle energies with their ground state (18 atoms, 2 k-points, 2,180 bands, 260 eV screening cutoff): 6.2 min on 16 vCPUs (Intel Xeon).", "r²SCAN single point with band energies (18 atoms, 48 k-points, bands at 9 k-points): 19 s on 4 vCPUs (Intel Xeon).", "r²SCAN+SOC single point with band energies (18 atoms, 48 k-points, with a search for the band edges over many further k-points): 28 s on 16 vCPUs (Intel Xeon).", "Together these used 3.2 vCPU-hours."]}}